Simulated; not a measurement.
{"formula": "Sr2CrF8", "space_group": "C2/m", "property": "electronic permittivity and Born charges", "method": {"name": "HSE06 perturbation theory, with the ions held, on the structure from r²SCAN+U (U = 1 eV on Cr), in its magnetic order", "program": "dft", "known_error": "In our tests of HSE06 on 15 magnetic insulators, beside four in which it gave no value or didn't finish, the electronic permittivity was typically 6% from the measured one, and no crystal's mean error was much over 10%, except in two compounds of Eu, whose values were 20 and 51% too high."}, "notes": ["The indices and the reflectance, at normal incidence, hold well below the gap and above the vibrations, and the polarisability is by Clausius and Mossotti's relation. A single permittivity is a mean over directions, and the single index and the reflectance follow from the mean electronic permittivity. The principal indices are listed lowest first, and the birefringence is their spread.", "Tensors have x along a and y in the plane of a and b, and a Born tensor is that of the atom at its site's listed position, with a row for each direction of the field. An element's sites are numbered in the structure's order.", "The structure's stability wasn't tested in HSE06.", "The remaining notes are on the crystal's structure and ground state.", "In our tests on five chlorides and bromides, the gap in r²SCAN with a U was up to 1.5 eV too narrow. We have tested no fluoride, whose gap may be several eV too narrow.", "r²SCAN+U can choose the wrong magnetic order, or give one to a crystal that really has none."], "caution": "Some of these results are doubtful; see the notes after them.", "structure": {"cell": {"a": 9.916, "b": 7.504, "c": 4.685, "beta": 110.28}, "sites": [["Sr", "4i", 0.3366, 0, 0.6396], ["Cr", "2a", 0, 0, 0], ["F", "4i", 0.1114, 0, 0.7732], ["F", "4i", 0.4062, 0, 0.1901], ["F", "8j", 0.12, 0.171, 0.2487]], "relaxed_in": "r²SCAN+U (U = 1 eV on Cr)", "starting_structure": "a calculated one from the Alexandria database"}, "values": {"electronic_permittivity": 2.27, "refractive_index": 1.51, "principal_refractive_indices": [1.469, 1.516, 1.536], "birefringence": 0.067, "reflectance_below_the_gap": 0.041, "electronic_polarisability_Å3_per_formula_unit": 11.6, "electronic_permittivity_tensor": [[2.35, 0, -0.02], [0, 2.16, 0], [-0.02, 0, 2.31]], "born_charges_e": [{"site": "Sr", "mean": 2.57, "tensor": [[2.74, 0, 0.08], [0, 2.32, 0], [-0.02, 0, 2.64]]}, {"site": "Cr", "mean": 4.06, "tensor": [[4.27, 0, -0.23], [0, 3.64, 0], [-0.04, 0, 4.28]]}, {"site": "F1", "mean": -1.11, "tensor": [[-1.8, 0, 0.71], [0, -0.45, 0], [0.74, 0, -1.07]]}, {"site": "F2", "mean": -1.21, "tensor": [[-1.37, 0, 0.08], [0, -0.81, 0], [0.15, 0, -1.45]]}, {"site": "F3", "mean": -1.14, "tensor": [[-0.85, -0.37, -0.38], [-0.36, -1.44, -0.51], [-0.43, -0.51, -1.13]]}]}, "ground_state": {"method": "r²SCAN+U", "program": "dft", "energy_above_hull_meV_per_atom": 17, "magnetic_order": "ferromagnetic", "kind_of_order_is_decided_in_this_method": false}, "notes_on_the_results": {"notes": ["Where the gap without exact exchange is narrow or closed, as it is here, HSE06's electronic permittivity can be far off.", "The remaining notes are on the crystal's structure and ground state.", "The magnetic order is undecided, since the lowest states are too close to rank with confidence.", "The gap depends on the order: in r²SCAN+U and on the same k-points, another state, with opposed spins and no net moment, has a gap that is 0.14 eV wider."]}, "run_times": {"this_property": ["HSE06 single point (11 atoms, 60 k-points, spin-polarised): 2.9 min on 16 vCPUs (Intel Xeon).", "HSE06 DFPT permittivity and Born charges with their ground state (11 atoms, 60 k-points, further k-points of its own for the field's response, spin-polarised): 3.8 min on 32 vCPUs (Intel Xeon).", "Together these used 2.8 vCPU-hours."]}}